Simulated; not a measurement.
{"series": "cyclo[CCH2CHCHCHCH2CH2CH]* → cyclo[CCHCH2CH2CHCHCHCH]* + H*, on the clean faces of conductors", "what_changes": "the face", "about": "These values are gathered from the members' own records, and the series may have further members that aren't given here. A pair of members is compared in the methods that have both. The methods disagree on it if two put it in opposite orders, each by more than any stated margin, and it's otherwise too close to tell if one is within that margin. Signs are counted likewise. A percentage is null where the mean size is within the margin. Agreement between methods doesn't show that they're right.", "quantities": [{"quantity": "the reaction's energy, in eV", "methods_and_checks": ["Plane-wave PAW DFT. rev-vdW-DF2 made the structures and vibrations, from starts that learned potentials proposed, and r²SCAN+rVV10, optB88-vdW and RPBE are single points on those structures. optB88-vdW is close kin to rev-vdW-DF2, so their agreement shows little, and RPBE has no dispersion, so it binds large fragments too weakly. A star marks what is adsorbed. Each fragment is alone in its cell on a clean face, where a film that grows is crowded and rough. Energies are electronic, with no zero-point energy unless they say so. Against 9 binding energies of H, O and small molecules on Ru, Rh and Ir, derived from measurements, the mean absolute error was 0.33 eV (29% of the mean size) in rev-vdW-DF2, 0.49 (43%) in r²SCAN+rVV10, 0.33 (29%) in optB88-vdW and 0.29 (25%) in RPBE. In rev-vdW-DF2, all of them were too strong. RPBE's error is mostly that of NH₃ and two alkanes, which it binds too weakly or not at all. In rev-vdW-DF2, 7 differences between them of over 0.2 eV (0.61 on average) were 25% off, and 100% had the right sign. So rev-vdW-DF2 missed our pass mark (0.2 eV and 25%, with differences under 50% off and 85% right in sign). Trends between faces are barely tested. No measured case had a halogen, a precursor or a large ligand, or was on Mo or a compound."], "members": [{"member": "IrSi(011)", "rev-vdW-DF2": -0.03, "r²SCAN+rVV10": -0.09, "optB88-vdW": 0.19, "RPBE": 0.31}, {"member": "θ-CuAl₂(101)", "rev-vdW-DF2": 0.24, "r²SCAN+rVV10": 0.21, "optB88-vdW": 0.24, "RPBE": 0.29}], "agreement": {"margin": 0.05, "all methods but RPBE": {"on_each_member's_sign": {"agree": 1, "disagree": 1}, "on_each_pair's_order": {"agree": 0, "disagree": 0, "too_close_to_tell": 1}}, "all methods": {"on_each_member's_sign": {"agree": 1, "disagree": 1}, "on_each_pair's_order": {"agree": 0, "disagree": 0, "too_close_to_tell": 1}}, "r²SCAN+rVV10 against rev-vdW-DF2": {"on_each_member's_sign": {"agree": 1, "disagree": 0, "too_close_to_tell": 1}, "on_each_pair's_order": {"agree": 1, "disagree": 0}, "mean_difference": -0.045, "mean_absolute_difference_as_percent_of_the_mean_size": 33.3, "mean_absolute_difference_in_changes_between_members_as_percent_of_their_mean_size": 11.1}, "optB88-vdW against rev-vdW-DF2": {"on_each_member's_sign": {"agree": 1, "disagree": 0, "too_close_to_tell": 1}, "on_each_pair's_order": {"agree": 0, "disagree": 0, "too_close_to_tell": 1}, "mean_difference": 0.11, "mean_absolute_difference_as_percent_of_the_mean_size": 81.5, "mean_absolute_difference_in_changes_between_members_as_percent_of_their_mean_size": 81.5}, "RPBE against rev-vdW-DF2": {"on_each_member's_sign": {"agree": 1, "disagree": 0, "too_close_to_tell": 1}, "on_each_pair's_order": {"agree": 0, "disagree": 0, "too_close_to_tell": 1}, "mean_difference": 0.195, "mean_absolute_difference_as_percent_of_the_mean_size": 144.4, "mean_absolute_difference_in_changes_between_members_as_percent_of_their_mean_size": 107.4}}}, {"quantity": "the barrier, as the rise from the reactants to the highest of them, the top and the products, in eV", "methods_and_checks": ["Plane-wave PAW DFT. rev-vdW-DF2 made the structures and vibrations, from starts that learned potentials proposed, and r²SCAN+rVV10, optB88-vdW and RPBE are single points on those structures. optB88-vdW is close kin to rev-vdW-DF2, so their agreement shows little, and RPBE has no dispersion, so it binds large fragments too weakly. A star marks what is adsorbed. Each fragment is alone in its cell on a clean face, where a film that grows is crowded and rough. Energies are electronic, with no zero-point energy unless they say so. Against 15 barriers of small molecules on Ru, Rh, Ir and NiAl, derived from measurements (three are those of functionals that match molecular beams, one of them RPBE), the mean absolute error was 0.41 eV (46% of the mean size) in rev-vdW-DF2, 0.50 (55%) in r²SCAN+rVV10, 0.35 (39%) in optB88-vdW and 0.16 (18%) in RPBE. On average rev-vdW-DF2 put the 7 from the gas 0.56 eV (77%) too low, the 5 splittings on the surface 0.29 eV (31%) too low and the 3 recombinations 0.28 eV (22%) too high. In rev-vdW-DF2, 29 differences between them of over 0.2 eV (0.87 on average) were 58% off, and 86% had the right sign. So rev-vdW-DF2 missed our pass mark (0.2 eV and 25%, with differences under 50% off and 85% right in sign). RPBE met it. Trends between faces are barely tested. No measured case had a halogen, a precursor or a large ligand, or was on Mo or a silicide."], "members": [{"member": "IrSi(011)", "rev-vdW-DF2": 0.58, "r²SCAN+rVV10": 0.58, "optB88-vdW": 0.57, "RPBE": 0.53}, {"member": "θ-CuAl₂(101)", "rev-vdW-DF2": 1.13, "r²SCAN+rVV10": 1.23, "optB88-vdW": 1.18, "RPBE": 1.18}], "agreement": {"margin": 0.05, "all methods but RPBE": {"on_each_member's_sign": {"agree": 2, "disagree": 0}, "on_each_pair's_order": {"agree": 1, "disagree": 0}}, "all methods": {"on_each_member's_sign": {"agree": 2, "disagree": 0}, "on_each_pair's_order": {"agree": 1, "disagree": 0}}, "r²SCAN+rVV10 against rev-vdW-DF2": {"on_each_member's_sign": {"agree": 2, "disagree": 0}, "on_each_pair's_order": {"agree": 1, "disagree": 0}, "mean_difference": 0.05, "mean_absolute_difference_as_percent_of_the_mean_size": 5.8, "mean_absolute_difference_in_changes_between_members_as_percent_of_their_mean_size": 18.2}, "optB88-vdW against rev-vdW-DF2": {"on_each_member's_sign": {"agree": 2, "disagree": 0}, "on_each_pair's_order": {"agree": 1, "disagree": 0}, "mean_difference": 0.02, "mean_absolute_difference_as_percent_of_the_mean_size": 3.5, "mean_absolute_difference_in_changes_between_members_as_percent_of_their_mean_size": 10.9}, "RPBE against rev-vdW-DF2": {"on_each_member's_sign": {"agree": 2, "disagree": 0}, "on_each_pair's_order": {"agree": 1, "disagree": 0}, "mean_difference": 0.0, "mean_absolute_difference_as_percent_of_the_mean_size": 5.8, "mean_absolute_difference_in_changes_between_members_as_percent_of_their_mean_size": 18.2}}}]}